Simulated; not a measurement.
{"fragment": "Cl", "formula": "Cl", "covered_by": "acac*, 5 in the cell, or 3.4 a nm²", "abbreviations": {"acac": "acetylacetonate, C5H7O2"}, "face": "CoSi₂(111)", "about": "Part of a network of reactions for the thermal atomic layer deposition of CoSi2 on itself. The slab was cut from the crystal at rev-vdW-DF2's lattice (a = 5.349 Å), and is 10.7 Å thick, with its lowest 50% of atoms held and Si outermost. In rev-vdW-DF2 it had the lowest surface energy of 18 endings of 9 low-index faces that aren't polar, each in its smallest cell, at chemical potentials midway between those of the film's equilibria with its two neighbouring solids. In rev-vdW-DF2's tests of this slab with Cl, CO and an adatom, a finer k-mesh than the energies' moved an energy of adsorption by up to 0.02 eV (1.6%), a wider cell (where the site was the same) by 0.01 eV (1.2%), and more held layers by 0.09 eV (7.5%), where the percentages are of those energies' mean size.", "method": "Plane-wave PAW DFT in our DFT code. rev-vdW-DF2 made the structures and vibrations, from starts that learned potentials proposed, and r²SCAN+rVV10, optB88-vdW and RPBE are single points on those structures. optB88-vdW is close kin to rev-vdW-DF2, so their agreement shows little. RPBE has no dispersion, so it binds large fragments too weakly, to the slab and to each other. A star marks what is adsorbed. Energies are electronic, with no zero-point energy unless they say so. PET-MAD ran with D3 dispersion. The slab is Co48Si96, with its lowest 72 atoms held, in a cell of 1.49 nm² by 30 Å, with a dipole correction. Its k-mesh is 2×2 shifted for structures and 3×3 shifted for energies, which are extrapolated from a Gaussian smearing of 0.2 eV. Each energy had a search for lower electronic states. rev-vdW-DF2's also tested for a magnet, and the other methods have spin only where it found one. In a bond or a structure the slab's atoms are marked (s) and the layer's (l), and z is from the slab's highest atom under the layer alone. Atoms count as bonded within 1.22 times the sum of their covalent radii plus 0.1 Å, and hollows of different stacking aren't told apart. Wavenumbers are with the slab held still, so by the reduced mass the stretch of a bond to one of its atoms is too low, by up to about half where that atom is much the lighter. The layer is held still too, so the stretch of a heavy atom's bond to one of its light atoms can be several times too low. The layer's copies are spectators, and whatever the equation names is added to them. Every structure has that same count, which stay whole on the slab but are arranged anew, and its energy is taken against the layer alone, as its own search arranged it, which needn't be the lowest way. What is added can squeeze the spectators into the rest of a small cell, which can cost more than on a wide face at this coverage. Only a metal atom that is added, bare or in a complex, may bond to spectators, and not if one of its ligands is their like. Any other bond to one counts as another species, and so as another step. Whether such a layer would form, or last at a process's temperature, isn't tested here.", "the_layer_alone_in_rev-vdW-DF2": {"copies_by_their_bonds": {"O to 1 Si (×2)": 5}}, "known_errors": ["Against 9 binding energies of H, O and small molecules on Ru, Rh and Ir, derived from measurements, the mean absolute error was 0.33 eV (29% of the mean size) in rev-vdW-DF2, 0.49 (43%) in r²SCAN+rVV10, 0.33 (29%) in optB88-vdW and 0.29 (25%) in RPBE. In rev-vdW-DF2, all of them were too strong. RPBE's error is mostly that of NH₃ and two alkanes, which it binds too weakly or not at all. In rev-vdW-DF2, 7 differences between them of over 0.2 eV (0.61 on average) were 25% off, and 100% had the right sign. So rev-vdW-DF2 missed our pass mark (0.2 eV and 25%, with differences under 50% off and 85% right in sign). Trends between faces are barely tested. No measured case had a halogen, a precursor or a large ligand, or was on Mo or a compound.", "That check is of clean faces. Among spectators only two values were checked, water's binding among O on Ru and CO's barrier to burning among O on Rh (with 0.44 of a layer, against the measured 0.5), and the mean absolute error was 0.18 eV (20% of the mean size) in rev-vdW-DF2, 0.33 (37%) in r²SCAN+rVV10, 0.18 (21%) in optB88-vdW and 0.27 (30%) in RPBE. These are too few for a pass.", "A lower arrangement may exist. A fragment that is no step's reactant has seldom had such a start.", "Of 161 random states and tops on covered faces, a search twice as long from another seed found one lower by over 0.1 eV for 29 (18%), by 1.12 eV at most, and only a higher one for 25. It found one for 1 of the 2 that had none.", "In 14 random cases with no spin in the narrower cells, VASP's r²SCAN+rVV10 gave the saddles' heights over their two ends within 0.008 eV of this program's on average (1.0% of their mean size), and 0.04 eV at worst."], "search": "The learned potential PET-MAD relaxed 68 starts, and then 32 changes to the lowest. Some were set aside, as two spectators came within bonding distance (4 starts); one of the slab's atoms left its site (1 start). Another learned potential relaxed the lowest again. DFT relaxed 4 of the proposed structures.", "reaction": "Cl(g) → Cl*", "its_energy_eV": {"covered": {"r²SCAN+rVV10": -5.15, "optB88-vdW": -3.59, "RPBE": -3.35, "signs": "agree"}, "clean": {"rev-vdW-DF2": -3.22, "r²SCAN+rVV10": -3.37, "optB88-vdW": -3.16, "RPBE": -2.75}}, "rise_from_the_clean_face_eV": {"rev-vdW-DF2": -0.83, "r²SCAN+rVV10": -1.78, "optB88-vdW": -0.43, "RPBE": -0.6, "range": "1.35 eV, 148% of their mean size (1.35 eV without RPBE)", "signs": "agree"}, "in_rev-vdW-DF2": {"bonded": "Cl to 1 Si", "bonded_on_the_clean_face": "Cl to 1 Co and 1 Si", "bonds_to_the_slab_Å": {"Cl1–Si(s)": [2.2]}, "bader_charge_e": -0.76, "work_function_eV": {"the_layer_alone": 2.62, "with_it": 2.5}, "to_the_nearest_spectators_Å": ["Cl1–H(l) 2.78", "Cl1–H(l) 2.81", "Cl1–C(l) 3.38"], "structure_Å": "Cl1 0.00 0.00 1.98; Si(s) -0.13 -0.01 -0.22; H(l) 0.26 -2.03 3.87; H(l) 2.38 -0.79 3.25; C(l) 0.38 3.32 2.49"}, "notes": ["Some of the clean face's values are from a cell of another width."], "notes_on_the_results": {"doubts": ["Cl*, with the layer, moves an atom of the slab by about 0.99 Å, so it doesn't simply lie on the face as that was cut."]}, "run_times": ["a search for a fragment's layers with the learned potential PET-MAD (270 atoms): 12,859 s on 16 vCPUs (AMD EPYC).", "anneals by molecular dynamics, and relaxations with a learned potential, and not DFT (214 atoms): 112 s on one shared H100.", "relaxations with a learned potential, and not DFT, 2 runs (214 to 215 atoms): 2 to 5 s each on one shared H100.", "rev-vdW-DF2 relaxation of a slab in our DFT code, 9 runs (214 to 215 atoms): 277 to 1,605 s each on 16 vCPUs (AMD EPYC, Intel Xeon).", "rev-vdW-DF2 single point on a slab in our DFT code, with a search for lower electronic states, 3 runs (214 to 215 atoms): 380 to 589 s each on 32 vCPUs (AMD EPYC).", "a search for a fragment's poses with the learned potential PET-MAD (145 atoms): 85 s on 16 vCPUs (AMD EPYC).", "a search for a fragment's poses among spectators with the learned potential PET-MAD (215 atoms): 1,432 s on 16 vCPUs (AMD EPYC).", "r²SCAN+rVV10 single point on a slab in our DFT code, with a search for lower electronic states, 2 runs (214 to 215 atoms): 201 to 353 s each on 32 vCPUs (AMD EPYC, Intel Xeon).", "optB88-vdW single point on a slab in our DFT code, with a search for lower electronic states, 2 runs (214 to 215 atoms): 65 to 76 s each on 32 vCPUs (AMD EPYC).", "RPBE single point on a slab in our DFT code, with a search for lower electronic states, 2 runs (214 to 215 atoms): 62 to 63 s each on 32 vCPUs (AMD EPYC, Intel Xeon).", "rev-vdW-DF2 single point on a slab in our DFT code, with a search for lower electronic states (214 atoms): 122 s on 16 vCPUs (Intel Xeon).", "rev-vdW-DF2 force constants of an adsorbate by finite differences in our DFT code (215 atoms): 895 s on 16 vCPUs (Intel Xeon)."]}